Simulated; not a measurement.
{"step": "SiH2I2* → SiHI2* + H*", "covered_by": "Si*, 14 in the cell, or 14.4 a nm²", "face": "CsCl-type RuSi(110)", "about": "Part of a network of reactions for the thermal atomic layer deposition of RuSi on itself. The slab was cut from the crystal at rev-vdW-DF2's lattice (a = 2.931 Å), and is 6.3 Å thick, with its lowest 50% of atoms held and Ru and Si outermost. In rev-vdW-DF2 it had the lowest surface energy of 8 endings of 5 low-index faces that aren't polar, each in its smallest cell, at chemical potentials midway between those of the film's equilibria with its two neighbouring solids. In rev-vdW-DF2's tests of this slab with Cl, CO and an adatom, a finer k-mesh than the energies' moved an energy of adsorption by up to 0.03 eV (1.5%), a wider cell (where the site was the same) by 0.02 eV (1.1%), and more held layers by 0.04 eV (2.2%), where the percentages are of those energies' mean size. The film is taken to be this form of the crystal, though it may grow in another, or be amorphous.", "method": "Plane-wave PAW DFT in our DFT code. rev-vdW-DF2 made the structures and vibrations, from starts that learned potentials proposed, and r²SCAN+rVV10, optB88-vdW and RPBE are single points on those structures. optB88-vdW is close kin to rev-vdW-DF2, so their agreement shows little. RPBE has no dispersion, so it binds large fragments too weakly, to the slab and to each other. A star marks what is adsorbed. Energies are electronic, with no zero-point energy unless they say so. PET-MAD ran with D3 dispersion. The slab is Ru32Si32, with its lowest 32 atoms held, in a cell of 0.97 nm² by 27.5 Å, with a dipole correction. Its k-mesh is 2×2 shifted for structures and 3×3 for energies, which are extrapolated from a Gaussian smearing of 0.2 eV. Each energy had a search for lower electronic states. rev-vdW-DF2's also tested for a magnet, and the other methods have spin only where it found one. In a bond or a structure the slab's atoms are marked (s) and the layer's (l), and z is from the slab's highest atom under the layer alone. Atoms count as bonded within 1.22 times the sum of their covalent radii plus 0.1 Å, and hollows of different stacking aren't told apart. Wavenumbers are with the slab held still, so by the reduced mass the stretch of a bond to one of its atoms is too low, by up to about half where that atom is much the lighter. The layer is held still too, so the stretch of a heavy atom's bond to one of its light atoms can be several times too low. The layer serves as the surface. Its atoms stay near their places in the lowest arrangement found in which all touch the slab, and none of the slab's moves by over about 1.8 Å. Each energy is taken against that layer alone. Whatever the equation names is added to the whole layer. Whether such a layer would form, or last at a process's temperature, isn't tested here. Each reactant and product is at its lowest found, in a cell of its own with the whole layer. But SiH2I2* was sought by landing the free molecule, so a lower form may lie behind a barrier. A path may pass through such a form, and the values still count from the given one.", "the_layer_alone_in_rev-vdW-DF2": {"copies_by_their_bonds": {"Si to 1 Ru and 1 Si": 10, "Si to 2 Ru and 1 Si": 4}, "contacts_of_bonding_length_between_copies": {"Si–Si": 22}}, "search": "The learned potential PET-MAD began 18 scans and 40 guesses with the bonds half made, and refined the lowest. DFT tried 3 of its lowest paths, and a lower one may exist. Moves between sites are taken to be faster than the step.", "known_errors": ["Against 15 barriers of small molecules on Ru, Rh, Ir and NiAl, derived from measurements (three are those of functionals that match molecular beams, one of them RPBE), the mean absolute error was 0.41 eV (46% of the mean size) in rev-vdW-DF2, 0.50 (55%) in r²SCAN+rVV10, 0.35 (39%) in optB88-vdW and 0.16 (18%) in RPBE. On average rev-vdW-DF2 put the 7 from the gas 0.56 eV (77%) too low, the 5 splittings on the surface 0.29 eV (31%) too low and the 3 recombinations 0.28 eV (22%) too high. In rev-vdW-DF2, 29 differences between them of over 0.2 eV (0.87 on average) were 58% off, and 86% had the right sign. So rev-vdW-DF2 missed our pass mark (0.2 eV and 25%, with differences under 50% off and 85% right in sign). RPBE met it. Trends between faces are barely tested. No measured case had a halogen, a precursor or a large ligand, or was on Mo or a silicide.", "That check is of clean faces. Among spectators only two values were checked, water's binding among O on Ru and CO's barrier to burning among O on Rh (with 0.44 of a layer, against the measured 0.5), and the mean absolute error was 0.18 eV (20% of the mean size) in rev-vdW-DF2, 0.33 (37%) in r²SCAN+rVV10, 0.18 (21%) in optB88-vdW and 0.27 (30%) in RPBE. These are too few for a pass.", "A lower arrangement may exist. A fragment that is no step's reactant has seldom had such a start.", "Of 161 random states and tops on covered faces, a search twice as long from another seed found one lower by over 0.1 eV for 29 (18%), by 1.12 eV at most, and only a higher one for 25. It found one for 1 of the 2 that had none.", "In 14 random cases with no spin in the narrower cells, VASP's r²SCAN+rVV10 gave the saddles' heights over their two ends within 0.008 eV of this program's on average (1.0% of their mean size), and 0.04 eV at worst."], "outcome": "The top is a saddle that was converged on DFT's forces, with a negative curvature along its mode. DFT relaxations from its two sides gave the structures before and after it. Those could stop at 0.05 eV/Å, so either may be a shelf and no true minimum.", "top_above_the_reactants_eV": {"covered": {"rev-vdW-DF2": 0.53, "r²SCAN+rVV10": 0.67, "optB88-vdW": 0.55, "RPBE": 0.68, "range": "0.15 eV, 25% of their mean size (0.14 eV without RPBE)"}, "clean": {"rev-vdW-DF2": 0.24, "r²SCAN+rVV10": 0.28, "optB88-vdW": 0.27, "RPBE": 0.31}}, "top_above_the_free_molecule_eV": {"covered": {"rev-vdW-DF2": -0.02, "r²SCAN+rVV10": 0.12, "optB88-vdW": -0.11, "RPBE": 0.9, "range": "1.01 eV, 351% of their mean size (0.23 eV without RPBE)", "signs": "differ"}, "clean": {"rev-vdW-DF2": -1.64, "r²SCAN+rVV10": -1.81, "optB88-vdW": -1.46, "RPBE": -0.49}}, "top_above_the_products_eV": {"covered": {"rev-vdW-DF2": 1.12, "r²SCAN+rVV10": 1.18, "optB88-vdW": 1.28, "RPBE": 1.21, "range": "0.16 eV, 13% of their mean size (0.16 eV without RPBE)"}, "clean": {"rev-vdW-DF2": 0.75, "r²SCAN+rVV10": 0.71, "optB88-vdW": 0.81, "RPBE": 0.53}}, "reaction_energy_eV": {"covered": {"rev-vdW-DF2": -0.6, "r²SCAN+rVV10": -0.51, "optB88-vdW": -0.74, "RPBE": -0.54, "range": "0.23 eV, 38% of their mean size (0.23 eV without RPBE)", "signs": "agree"}, "clean": {"rev-vdW-DF2": -0.5, "r²SCAN+rVV10": -0.43, "optB88-vdW": -0.54, "RPBE": -0.22}}, "rise_of_the_top_from_the_clean_face_eV": {"rev-vdW-DF2": 1.62, "r²SCAN+rVV10": 1.93, "optB88-vdW": 1.35, "RPBE": 1.39, "range": "0.58 eV, 37% of their mean size (0.58 eV without RPBE)", "signs": "agree"}, "rates": {"about": "By transition-state theory, at kT/h over the highest in free energy of the top and the two sides, with no tunnelling, diffusion or count of equivalent paths. Where two fragments meet, a constant is per site, and is to be multiplied by both coverages. The adsorbate's atoms vibrate harmonically on a rigid slab, with imaginary modes and those under 50 cm⁻¹ raised to that, which understates the entropy of what is loosely bound. They leave out the layer's own vibrations and the entropy of its arrangements.", "°C": [200, 300, 400], "forward": {"rev-vdW-DF2_zero_point_change_to_the_top_eV": -0.09, "rev-vdW-DF2_prefactor_over_the_top_at_300_°C_per_s": "2.4e+12", "log10_rate_constant_per_s": {"rev-vdW-DF2": [7.7, 8.5, 9.1], "r²SCAN+rVV10": [6.2, 7.3, 8.1], "optB88-vdW": [7.5, 8.4, 9.0], "RPBE": [6.1, 7.2, 8.0], "range": [1.6, 1.3, 1.1], "range_without_RPBE": [1.5, 1.2, 1.0]}}, "backward": {"rev-vdW-DF2_zero_point_change_to_the_top_eV": -0.07, "rev-vdW-DF2_prefactor_over_the_top_at_300_°C_per_s": "6.9e+12", "log10_rate_constant_per_s": {"rev-vdW-DF2": [1.6, 3.6, 5.0], "r²SCAN+rVV10": [1.0, 3.1, 4.6], "optB88-vdW": [-0.1, 2.2, 3.8], "RPBE": [0.6, 2.8, 4.3], "range": [1.7, 1.4, 1.2], "range_without_RPBE": [1.7, 1.4, 1.2]}}, "from_the_gas": {"about": "Of an ideal gas that is trapped at every collision, and then either leaves or takes this step, on 15 sites a nm².", "collisions_per_site_and_s_at_10_Pa": [4800.0, 4400.0, 4000.0], "log10_chance_per_collision": {"rev-vdW-DF2": [-3.8, -3.8, -3.8], "r²SCAN+rVV10": [-5.4, -5.1, -4.9], "optB88-vdW": [-2.9, -3.1, -3.1], "RPBE": [-13.7, -11.9, -10.7], "range": [10.8, 8.8, 7.6], "range_without_RPBE": [2.5, 2.0, 1.8]}}}, "in_rev-vdW-DF2": {"apart": {"SiH2I2*": "no bond to the slab", "H*": "H to 1 Si", "SiHI2*": "Si to 1 Si"}, "along_the_path": {"before": {"eV_against_the_top_on_the_structures_mesh": -0.5, "parting_Si2–H4_Å": 1.49, "bonded": "no bond to the slab"}, "top": {"eV_against_the_top_on_the_structures_mesh": 0.0, "parting_Si2–H4_Å": 1.68, "bonded": "Si to 1 Si; H to 1 Si"}, "after": {"eV_against_the_top_on_the_structures_mesh": -0.59, "parting_Si2–H4_Å": 3.29, "bonded": "Si to 1 Si; H to 1 Si"}}, "at_the_top": {"bonds_to_the_slab_Å": {"Si2–Si(l)": [2.72], "H4–Si(l)": [1.85]}, "own_bonds_Å": {"I1–Si2": 2.52, "Si2–H3": 1.5, "Si2–H4": 1.68, "Si2–I5": 2.56}, "bader_charge_e": -0.38, "bader_charges_e": {"I1": -0.45, "Si2": 1.6, "H3": -0.61, "H4": -0.48, "I5": -0.44}, "work_function_eV": {"the_layer_alone": 4.31, "with_it": 5.01}, "wavenumbers_cm-1": "147i 9 25 27 43 56 85 260 309 484 592 715 839 1016 2085", "structure_Å": "I1 0.00 0.00 5.61; Si2 -1.16 2.18 5.07; H3 -1.97 2.32 6.32; H4 -2.50 1.93 4.08; I5 0.32 4.22 5.53; Si(l) -0.56 2.21 2.42; Si(l) -3.19 1.78 2.38"}}, "notes": ["SiH2I2* is bound differently on the clean face (Si to 2 Ru; H to 1 Ru (×2)), so the two faces' values are of unlike states.", "SiH2I2* is taken as it lands from the gas, with no full bond from its Si to the slab. A form with one may be much lower, and may be the one in which it lands on another face.", "On the clean face, the saddle's mode hardly changes the reacting Si–H distance, so it's mainly another motion, such as a turn, a slide or an approach to the slab.", "The two faces' tops are bound in unlike ways, so their difference includes a change of path.", "In RPBE the reactant lies above the free molecule at this structure, so barriers and rates from that state mean little there."], "doubts": ["Some of these results are doubtful; see the notes after them."], "notes_on_the_results": {"doubts": ["On PET-MAD 80 of 112 starts of SiH2I2* on the clean face broke up, so it may split as it lands. Its state is only the lowest that stayed whole.", "H* moves distant atoms of the slab or the layer by up to 1.03 Å, so its energy may include a change of the face itself.", "The top moves distant atoms of the slab or the layer by up to 1.05 Å, so its energy may include a change of the face itself."]}, "run_times": ["a search for a fragment's layers with the learned potential PET-MAD (84 atoms): 1,604 s on 16 vCPUs (AMD EPYC).", "anneals by molecular dynamics, and relaxations with a learned potential, and not DFT (78 atoms): 102 s on one shared H100.", "relaxations with a learned potential, and not DFT (78 atoms): 2 s on one shared H100.", "rev-vdW-DF2 relaxation of a slab in our DFT code, 5 runs (78 atoms): 40 to 91 s each on 16 vCPUs (AMD EPYC).", "rev-vdW-DF2 single point on a slab in our DFT code, with a search for lower electronic states, 4 runs (78 to 83 atoms): 35 to 644 s each on 16 vCPUs (AMD EPYC, Intel Xeon).", "a search for a fragment's poses with the learned potential PET-MAD (83 atoms): 723 s on 16 vCPUs (Intel Xeon).", "a search for a step's saddles with the learned potential PET-MAD (83 atoms): 1,489 s on 16 vCPUs (Intel Xeon).", "rev-vdW-DF2 search for a saddle and its ends in our DFT code, with the learned potential PET-MAD choosing the steps (83 atoms): 2,251 s on 16 vCPUs (Intel Xeon).", "r²SCAN+rVV10 single point on a slab in our DFT code, with a search for lower electronic states, 2 runs (78 to 83 atoms): 134 to 152 s each on 16 vCPUs (Intel Xeon).", "optB88-vdW single point on a slab in our DFT code, with a search for lower electronic states, 2 runs (78 to 83 atoms): 30 to 39 s each on 16 vCPUs (AMD EPYC, Intel Xeon).", "RPBE single point on a slab in our DFT code, with a search for lower electronic states, 2 runs (78 to 83 atoms): 29 to 46 s each on 16 vCPUs (AMD EPYC, Intel Xeon).", "rev-vdW-DF2 force constants of an adsorbate by finite differences in our DFT code (83 atoms): 673 s on 16 vCPUs (Intel Xeon)."]}